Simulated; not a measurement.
{"formula": "V5Zn", "space_group": "C2/m", "property": "plasma frequency and Fermi velocity", "method": {"name": "r²SCAN", "program": "The DFT code and BoltzTraP2 26.3.1", "known_error": "In our tests on 28 metals, its plasma frequencies missed the measured ones by 13% in the median and were mostly too high, most of all in the magnets Fe and FeSn, at 1.7 and 2.6 times the measured."}, "notes": ["BoltzTraP2 interpolated the bands from 1969 irreducible k-points. The sums over the Fermi surface are at 300 K, without spin–orbit coupling. The plasma frequency is Drude's, unscreened. All electrons are taken to have one mean free path λ, which isn't calculated. Correlations that make electrons heavier are left out."], "caution": "The crystal's structure or ground state is in some doubt; see the notes after the results.", "structure": {"cell": {"a": 9.286, "b": 3.151, "c": 5.73, "beta": 107.19}, "sites": [["V", "2a", 0, 0, 0], ["V", "4i", 0.329, 0, 0.6742], ["V", "4i", 0.3353, 0, 0.1613], ["Zn", "2c", 0, 0, 0.5]], "relaxed_in": "r²SCAN", "starting_structure": "a calculated one from the Alexandria database"}, "values": {"plasma_frequency_eV": 3.73, "rms_fermi_velocity_1e5_m_per_s": 2.95, "resistivity_times_mean_free_path_1e-16_ohm_m2": 11.1, "lowest_plasma_frequency_eV": 2.78, "highest_plasma_frequency_eV": 4.69, "resistivity_times_mean_free_path_along_best_axis_1e-16_ohm_m2": 7.28, "resistivity_times_mean_free_path_along_worst_axis_1e-16_ohm_m2": 18.4}, "ground_state": {"method": "r²SCAN", "program": "dft", "energy_above_hull_meV_per_atom": 40, "magnetic_order": "none"}, "notes_on_the_results": {"notes": ["The plasma frequency is 4.69 eV along b, 3.48 along c and 2.78 normal to the bc plane, with a root mean square of 3.73. On their own k-mesh, these sums have 0.82 states per eV and atom at the Fermi level.", "The resistivity times λ is 7.28 × 10⁻¹⁶ Ω m² along b, 12.9 along c and 18.4 normal to the bc plane, with a harmonic mean of 11.1.", "The remaining notes are on the crystal's structure and ground state.", "Another structure of this formula, one built by analogy with a form of Ba₅Zn, in space group Cmmm, lies 31 meV per atom below the crystal."]}, "run_times": {"this_property": ["r²SCAN single point with band energies, 5 runs (6 atoms, 675 k-points): from 9 s (bands at 320 k-points) to 34 s (bands at 1,969 k-points) on 16 vCPUs (Intel Xeon), summing to 86 s.", "BoltzTraP2, band interpolation and Boltzmann transport, 3 runs (6 atoms, 7 bands): from 4 s (262 irreducible k-points) to 21 s (1,969 irreducible k-points) on 4 vCPUs (AMD EPYC), summing to 31 s.", "Together these used 25 vCPU-minutes."]}}